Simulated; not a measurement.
{"formula": "PuOs2Si2", "space_group": "I4/mmm", "property": "magnetic ground state among collinear orders", "method": {"name": "r²SCAN", "program": "dft", "known_error": "On compounds of Ce, Yb and the actinides in our tests, it told rightly whether a magnet has a net moment or is an antiferromagnet in 29 of 41, and gave moments to 30 of 43 that have no magnetic order."}, "notes": ["The moments are spins alone, and a site's is that within a sphere whose radius is about 0.4 of its atom's shortest bond.", "The values with spin–orbit coupling rest on a further run, with no atom moved and the spins started along c. All the others leave it out.", "The polarisation is averaged over about 0.1 eV.", "A partly filled 5f shell has several states in r²SCAN, and a calculation can end in one that is up to 0.1 eV per atom above the lowest, with another gap and another ranking of the magnetic orders. In our tests, r²SCAN's volumes for metals with moments on plutonium ran from 6% too small to 10% too large.", "The moments on plutonium are the spins alone, without the orbital moment, which opposes the spin and is usually as large or larger. The real moments on plutonium, and their order, may be quite different, and in many such metals they vanish. With five 5f electrons plutonium's real moment is about 1 μB at most, and with six it is zero, so a larger spin here doesn't mean a larger real moment.", "The fillings of the 5f orbitals in these states weren't compared, so some of the difference between them may not be a coupling of the spins.", "DFT can miss strong correlation in the 5f bands of plutonium, so the real states at the Fermi level may be quite different.", "r²SCAN can give a metal moments that are too large, or that the real one lacks, and can choose the wrong order."], "caution": "Some of these results are doubtful; see the notes after them.", "structure": {"cell": {"a": 4.154, "c": 9.841}, "sites": [["Pu", "2a", 0, 0, 0], ["Os", "4d", 0, 0.5, 0.25], ["Si", "4e", 0, 0, 0.3699]], "relaxed_in": "r²SCAN", "starting_structure": "a calculated one from the Materials Project"}, "values": {"magnetic_order": "ferromagnetic", "kind_of_order_is_decided_in_this_method": true, "net_moment_μB_per_formula_unit": 5.52, "magnetisation_T": 0.76, "site_moments_μB": {"Pu": 4.96}, "spin_polarisation_at_fermi_level_percent": 8, "with_spin_orbit": {"sizes_of_spin_moments_μB": {"Pu": 4.7}, "net_spin_moment_μB_per_formula_unit": 5.15}, "without_it_on_the_same_k_points": {"sizes_of_spin_moments_μB": {"Pu": 4.95}, "net_spin_moment_μB_per_formula_unit": 5.5}, "list_of_orders": [{"order": "parallel spins", "energy_meV_per_magnetic_atom": 0}, {"order": "spins opposed in all of the Pu–Pu pairs at 4.15 Å and half at 5.73 Å", "energy_meV_per_magnetic_atom": 37}, {"order": "spins opposed in half of the Pu–Pu pairs at 4.15 Å and half at 5.73 Å", "energy_meV_per_magnetic_atom": 43}, {"order": "spins opposed in half of the Pu–Pu pairs at 4.15 Å and 1/4 at 5.73 Å", "energy_meV_per_magnetic_atom": 55}]}, "ground_state": {"method": "r²SCAN", "program": "dft", "energy_above_hull_meV_per_atom": 0}, "notes_on_the_results": {"notes": ["By their coarse meshes of k-points, the list's energies can be several meV off.", "This is the lowest state found from five collinear starts. The list's distances and energies, per Pu, are from rougher runs with fewer k-points, on the structure relaxed from parallel spins. With the two compared states relaxed and with the full k-points, the best other state lies 25 meV per Pu higher. The list leaves out further states, from +102 up."]}}